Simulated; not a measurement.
{"formula": "CsGaSe2", "space_group": "C2/c", "property": "Bader charges", "method": {"name": "r²SCAN+rVV10, with Bader's analysis of the density", "program": "our DFT code", "known_error": "In our tests on over 100 crystals, our DFT code's and VASP's mean charges of an element differed by 0.01 e in the median, and by about 0.3 e at most, in perchlorates, where our DFT code's match a calculation with all the electrons."}, "notes": ["Sites are numbered by element in the order of the structure's list, and are given only where an element's atoms differ by 0.05 e or more.", "A Bader charge is not an oxidation state: in a salt it's usually smaller, and in an alloy it also counts how the atoms share the space.", "Our own script averages the atoms' charges, and gives any maximum of the density on a bond between two like atoms of a non-metal or metalloid to those atoms.", "The remaining notes are on the crystal's structure and ground state.", "The gap in r²SCAN+rVV10 is typically 20 to 30% too narrow, by our tests."], "values": {"mean_charges_e": {"Cs": 0.8, "Ga": 1.08, "Se": -0.94}, "charges_of_unlike_sites_e": {"Se1": -0.91, "Se2": -0.91, "Se3": -0.96, "Se4": -0.97, "Se5": -0.91}, "mean_basin_volumes_Å3": {"Cs": 37.3, "Ga": 14.5, "Se": 37.1}}, "structure": {"cell": {"a": 11.02, "b": 11.02, "c": 16.82, "beta": 99.47}, "sites": [["Cs", "8f", 0.0378, 0.1875, 0.3992], ["Cs", "8f", 0.2133, 0.438, 0.1033], ["Ga", "8f", 0.1037, 0.1889, 0.6714], ["Ga", "8f", 0.143, 0.4356, 0.8286], ["Se", "4e", 0, 0.4301, 0.25], ["Se", "4e", 0, 0.9453, 0.25], ["Se", "8f", 0.0422, 0.3124, 0.9186], ["Se", "8f", 0.2085, 0.0624, 0.5843], ["Se", "8f", 0.2424, 0.1879, 0.2498]], "relaxed_in": "r²SCAN+rVV10", "starting_structure": "a calculated one from the Materials Cloud three-dimensional crystals database, as copied in the data set Massive Atomic Diversity"}, "ground_state": {"method": "r²SCAN+rVV10", "program": "our DFT code", "energy_above_hull_meV_per_atom": 0, "magnetic_order": "none"}, "run_times": {"this_property": ["Our DFT code, r²SCAN+rVV10 single point with Bader charges (32 atoms, 48 k-points): 47 s on 16 vCPUs (AMD EPYC)."]}}